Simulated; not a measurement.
{"material": "amorphous B₃₉Si₃₆P₂₅ oxide", "family": "silicate glasses and oxynitrides", "design": {"base": "Si", "second": "P", "second_percent": 25, "third": "B", "third_percent": 39, "fourth": null, "fourth_percent": 0, "nitrogen": 0}, "nominal_atomic_percent": {"B": 13.31, "O": 65.87, "P": 8.53, "Si": 12.29}, "method": "One cell of this glass, which learned potentials quenched from the melt and DFT then relaxed. One cell's values scatter about the glass's. Springs kept the hot anions from pairing. So fast a quench leaves more disorder than a real glass has, and the composition may really crystallise or unmix. VASP then calculated the cells in r²SCAN+rVV10 at one k-point, without spin. A cell counts as relaxed if no force is over 0.15 eV/Å. A learned potential proposes how the ions follow a strain or a field, and directions in which it slides are pinned. That can leave one cell's modulus a fifth too high. The moduli are Voigt's averages, an upper bound. Neighbours are counted within 1.32 times the cation's usual distance to its three nearest anions, and their means are over the cations. The mean bond length averages each kind of bond's median. The formation energy is from the elements' crystals and molecules, whose runs had their own cutoff and k-meshes, with no correction. The electrons' responses are plain r²SCAN's. The spectrum is of independent electrons on a finer mesh, with the empty bands raised by HSE06's shift. Tauc's line is fitted where α is 30,000 to 200,000 per cm, and no gap is given where it ends well below the cells' lowest transitions. The index is at 633 nm, from ε∞ in a finite field, with that spectrum's dispersion.", "check_against_measurements": {"summary": "Against measurements on dense films and bulk glasses of oxides and oxynitrides, this method's mean error, and its root-mean-square error in a change, were: density 1% low and 5% (45 cases); Young's modulus 18% low and 21% (29 cases); index 1% high and 3% (34 cases); dielectric constant κ 3% low and 37% (76 cases); Tauc gap 13% low and 23% (31 cases, and 1 with no value). Over amorphous materials of all sorts, they were 1% high and 2% for 50 bond lengths, and 1% high and 13% for 53 coordination numbers. No formation energy or thermal conductivity was compared.", "properties": {"density": {"bar": "met", "least_change_taken_as_resolved": "12%"}, "Young's modulus": {"bar": "missed, with an error in a change of 21% (23% among films), against a bar of 11% and 64% for predicting no change", "least_change_taken_as_resolved": "26%"}, "refractive index": {"bar": "missed, with an error in a change of 4.1% among films, against a bar of 3.5% and 19% for predicting no change", "least_change_taken_as_resolved": "7%"}, "dielectric constant κ": {"bar": "missed, with an error in a change of 37% (45% among films), against a bar of 15% and 90% for predicting no change", "least_change_taken_as_resolved": "57%"}, "Tauc gap": {"bar": "missed, with an error in a change of 23%, against a bar of 9% and 39% for predicting no change", "least_change_taken_as_resolved": "26%"}, "mean bond length": {"bar": "missed, with an error in a change of 2.7% among films, against a bar of 2% and 22% for predicting no change", "least_change_taken_as_resolved": "4%"}, "mean coordination number": {"bar": "missed, with an error in a change of 13% (15% among films), against a bar of 10% and 69% for predicting no change", "least_change_taken_as_resolved": "17%"}}}, "atoms_in_the_cell": {"B": 13, "O": 66, "P": 9, "Si": 12}, "density_g_per_cm3": 2.179, "youngs_modulus_gpa": 53.355, "mean_coordination": 3.765, "mean_bond_length_angstrom": 1.513, "formation_energy_ev_per_atom": -2.588, "bulk_modulus_gpa": 33.94, "shear_modulus_gpa": 21.549, "failures": [], "structure_from_the_learned_potential": {"cubic_cell_side_angstrom": 11.101, "positions_angstrom": {"B": [[3.723, 3.752, 7.844], [7.041, 3.308, 10.929], [3.694, 9.754, 8.067], [9.522, 6.5, 10.169], [0.448, 3.933, 4.828], [2.534, 8.933, 4.309], [8.881, 2.077, 10.361], [5.197, 2.513, 6.291], [7.986, 10.906, 10.521], [7.526, 10.373, 6.25], [6.603, 7.644, 4.018], [1.919, 6.108, 10.478], [4.773, 9.285, 3.33]], "O": [[4.731, 10.557, 3.959], [9.511, 5.132, 10.246], [4.406, 7.077, 1.451], [6.537, 6.301, 3.1], [4.911, 5.08, 4.557], [4.636, 3.846, 8.854], [5.206, 6.431, 9.51], [2.497, 4.269, 8.022], [2.417, 5.809, 2.695], [0.169, 1.985, 1.752], [7.179, 10.876, 5.047], [0.919, 3.783, 6.053], [5.185, 1.539, 5.369], [4.012, 2.973, 6.747], [7.162, 2.776, 1.077], [8.881, 2.247, 2.963], [7.015, 4.881, 8.316], [9.925, 7.083, 8.805], [2.476, 10.197, 7.676], [1.623, 9.748, 3.673], [1.133, 3.197, 10.896], [6.616, 8.805, 9.108], [7.972, 7.694, 4.379], [9.982, 2.757, 10.541], [8.316, 9.546, 10.772], [3.667, 8.486, 3.743], [8.489, 9.424, 6.368], [4.572, 5.826, 6.933], [0.137, 9.165, 1.356], [10.146, 7.249, 0.14], [8.919, 0.721, 10.71], [11.065, 3.694, 8.488], [0.461, 8.472, 7.603], [1.568, 7.254, 0.392], [4.531, 9.57, 1.695], [2.519, 2.996, 1.969], [4.039, 8.426, 7.999], [0.786, 5.434, 10.101], [6.061, 8.685, 3.31], [6.926, 10.842, 7.393], [2.526, 6.774, 9.349], [8.036, 7.044, 10.245], [6.913, 5.34, 5.937], [0.119, 6.846, 2.398], [5.748, 7.363, 5.242], [6.743, 3.821, 3.405], [6.735, 0.079, 10.024], [6.437, 3.002, 6.722], [6.257, 4.404, 10.764], [9.795, 7.23, 6.305], [0.539, 10.515, 5.913], [0.433, 4.46, 1.798], [6.345, 8.26, 0.481], [4.104, 8.535, 10.54], [11.048, 2.906, 4.154], [0.557, 5.22, 4.208], [2.231, 8.518, 5.611], [7.696, 2.673, 9.926], [4.612, 10.649, 8.544], [10.59, 0.347, 3.663], [6.442, 1.252, 3.065], [8.805, 3.91, 6.741], [2.967, 5.311, 0.108], [4.766, 4.704, 2.135], [0.595, 6.017, 7.286], [10.253, 8.95, 4.375]], "P": [[0.234, 7.776, 0.946], [5.468, 5.983, 5.792], [4.783, 8.41, 0.804], [10.727, 7.165, 7.543], [5.792, 5.014, 3.244], [1.228, 3.041, 1.283], [0.89, 5.578, 2.753], [7.406, 4.205, 6.973], [7.373, 8.367, 10.398]], "Si": [[6.186, 10.39, 8.732], [5.871, 0.477, 4.365], [0.202, 10.182, 4.332], [7.343, 2.481, 2.615], [5.724, 4.912, 9.327], [3.953, 7.418, 9.261], [1.446, 9.43, 6.691], [10.861, 4.115, 10.066], [9.079, 8.349, 5.291], [10.427, 1.843, 3.138], [3.566, 5.665, 1.509], [0.989, 4.422, 7.527]]}}, "structure_relaxed_by_dft": {"cubic_cell_side_angstrom": 11.137, "positions_angstrom": {"B": [[3.719, 3.77, 7.861], [7.05, 3.308, 10.956], [3.704, 9.779, 8.095], [9.566, 6.539, 10.195], [0.431, 3.944, 4.842], [2.546, 8.968, 4.312], [8.909, 2.093, 10.408], [5.213, 2.529, 6.306], [8.011, 10.949, 10.558], [7.556, 10.414, 6.264], [6.627, 7.666, 4.035], [1.928, 6.126, 10.519], [4.8, 9.319, 3.337]], "O": [[4.76, 10.6, 3.951], [9.554, 5.169, 10.269], [4.416, 7.098, 1.458], [6.551, 6.318, 3.11], [4.965, 5.076, 4.583], [4.626, 3.874, 8.881], [5.221, 6.45, 9.537], [2.494, 4.301, 8.014], [2.426, 5.82, 2.698], [0.189, 1.994, 1.773], [7.192, 10.922, 5.067], [0.867, 3.798, 6.078], [5.215, 1.553, 5.385], [4.026, 2.981, 6.773], [7.175, 2.772, 1.067], [8.911, 2.246, 2.941], [7.017, 4.888, 8.347], [9.968, 7.127, 8.831], [2.485, 10.217, 7.694], [1.62, 9.775, 3.682], [1.128, 3.208, 10.946], [6.629, 8.841, 9.154], [7.996, 7.702, 4.409], [9.997, 2.793, 10.614], [8.318, 9.584, 10.825], [3.681, 8.527, 3.738], [8.52, 9.46, 6.369], [4.598, 5.847, 6.948], [0.142, 9.173, 1.385], [10.199, 7.279, 0.133], [8.949, 0.729, 10.751], [11.107, 3.698, 8.536], [0.479, 8.479, 7.611], [1.573, 7.276, 0.407], [4.569, 9.59, 1.687], [2.531, 3.0, 1.971], [4.048, 8.447, 8.037], [0.793, 5.45, 10.152], [6.087, 8.707, 3.327], [6.956, 10.859, 7.419], [2.537, 6.796, 9.395], [8.077, 7.095, 10.271], [6.945, 5.375, 5.978], [0.121, 6.846, 2.397], [5.762, 7.375, 5.253], [6.785, 3.844, 3.386], [6.766, 0.087, 10.041], [6.452, 3.042, 6.725], [6.264, 4.406, 10.792], [9.829, 7.263, 6.332], [0.534, 10.53, 5.924], [0.451, 4.466, 1.813], [6.359, 8.253, 0.471], [4.131, 8.548, 10.578], [11.045, 2.931, 4.159], [0.575, 5.227, 4.212], [2.25, 8.555, 5.62], [7.724, 2.681, 9.955], [4.633, 10.669, 8.567], [10.63, 0.354, 3.678], [6.468, 1.269, 3.079], [8.822, 3.938, 6.795], [2.98, 5.326, 0.119], [4.785, 4.725, 2.16], [0.569, 6.026, 7.322], [10.277, 8.98, 4.38]], "P": [[0.238, 7.791, 0.957], [5.496, 6.001, 5.813], [4.803, 8.423, 0.805], [10.76, 7.192, 7.566], [5.823, 5.027, 3.255], [1.238, 3.05, 1.292], [0.901, 5.59, 2.761], [7.42, 4.231, 7.003], [7.39, 8.399, 10.438]], "Si": [[6.209, 10.428, 8.755], [5.891, 0.491, 4.375], [0.195, 10.209, 4.337], [7.367, 2.487, 2.603], [5.724, 4.925, 9.359], [3.966, 7.44, 9.294], [1.452, 9.455, 6.707], [10.896, 4.132, 10.112], [9.11, 8.372, 5.304], [10.458, 1.847, 3.145], [3.587, 5.68, 1.519], [0.974, 4.43, 7.552]]}}, "run_times": ["melt and quench on the learned potential PET-MAD-S 1.6 (with VASP's single points, to correct its pressure), 6 runs (99 to 103 atoms): 5,975 to 11,218 s each on 4 vCPUs (AMD EPYC, Intel Xeon).", "r²SCAN+rVV10 relaxation in VASP, 6 runs (99 to 103 atoms): 258 to 1,530 s each on 16 vCPUs (AMD EPYC, Intel Xeon).", "r²SCAN response to a field in VASP, 4 runs (99 to 102 atoms): 1,150 to 2,744 s each on 16 vCPUs (AMD EPYC).", "r²SCAN response to a field in VASP (again, by damped steps, as the Born charges had missed their sum rule), 4 runs (99 to 102 atoms): 1,808 to 2,232 s each on 16 vCPUs (AMD EPYC).", "r²SCAN+rVV10 force constants in VASP, 4 runs (99 to 102 atoms): 539 to 1,507 s each on 16 vCPUs (AMD EPYC).", "r²SCAN+rVV10 elastic constants in VASP, 6 runs (99 to 103 atoms): 846 to 1,314 s each on 16 vCPUs (AMD EPYC, Intel Xeon).", "HSE06 levels in VASP, 4 runs (99 to 102 atoms): 76 to 169 s each on 16 vCPUs (AMD EPYC, Intel Xeon).", "r²SCAN optical spectrum in VASP, 4 runs (99 to 102 atoms): 555 to 1,078 s each on 16 vCPUs (AMD EPYC)."]}